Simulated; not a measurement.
{"formula": "ZnInGaO4", "crystal": "ordered InGaZnO4", "space_group": "R3m", "property": "how much a point defect lowers the lattice thermal conductivity", "of": {"defect": "P on Zn's site", "site": "3a (0, 0, -0.0004)", "charge": 3, "unpaired_electrons": 0, "guest's_distance_from_that_site_in_r²SCAN_Å": 0.28, "masses_amu": {"P": 31.0, "Zn": 65.4}, "1e20_per_cm3_as_percent_of_the_atoms": 0.12}, "series": ["Defects on Zn's site in ordered InGaZnO4, at a charge of +3, as scatterers of heat", "P on Zn's site in ordered InGaZnO4, at each charge, as a scatterer of heat", "P on Zn's site in different crystals, at a charge of +3, as a scatterer of heat"], "method": {"programs": "VASP 6.6.1 for the forces, phono3py 4.13 for three-phonon scattering and the Boltzmann equation, FourPhonon 1.3 for four-phonon scattering, and our own scripts for the sum over the three lowest branches, isotope scattering (by Tamura's formula), relaxations, force constants and T-matrix", "steps": ["The defect's spin and starting structure were taken from a separate search of ours in VASP, among several structures.", "It was relaxed in r²SCAN in supercells of 63 and 175 sites, and from r²SCAN's structure in HSE06 and in PBEsol in 63, each at that method's own lattice constants, in a uniform background charge. Its distances and stretching constants are given for the large supercell in r²SCAN, and for the small one in the other two.", "In each of those, force constants were calculated for the guest and its first neighbours, and for any far-moved or spin-bearing atoms and their neighbours, by moves of ±0.02 Å, with symmetry used for equivalent atoms. HSE06 and PBEsol take the change from the small supercell to the large one from r²SCAN. Further out, to about 9 Å, the change in the force constants comes from the defect's strain and the pure crystal's third-order constants.", "Each phonon's rate of scattering is the T-matrix's, which holds to all orders for one defect in an endless crystal (after Mingo and others, 2010). It's averaged over the defect's orientations, multiplied by the concentration, and added to the phonon's other rates. A rate that is given for a frequency is a weighted mean over the phonons within about 12% of it, each scaled to it as the fourth power (or within about 20% and as the square, for the pure crystal's). So near a sharp resonance it can be far from the rate at that very frequency. Mass and bonds interfere, so their separate parts don't add up to the whole. A resonance here is a frequency at which one scattering channel's phase shift rises through an odd multiple of π/2, where that channel scatters as strongly as it can. It may be sharp or very broad, and is counted only if the shift goes on by at least 0.1π before it falls back. The shifts are found with the crystal's spectrum smoothed over about 0.2% of its highest frequency, so a resonance that needs a sharper feature of that spectrum, such as a flat band's edge, isn't counted. In 200 tests on coarser grids of frequencies and wavevectors, 96% gave the same result within 3%. In the others the lowest resonance moved by up to 60%, or was found on only one grid.", "The pure crystal was relaxed in each method, at 0 K and with no thermal expansion. HSE06's was relaxed in r²SCAN with the hybrid's change in the forces and stress added, as found in a supercell of 63 atoms.", "Its harmonic force constants come from moving each atom by ±0.02 Å, in r²SCAN in a supercell of 224 atoms. HSE06's and PBEsol's are those, plus the method's own difference from r²SCAN in 63 atoms. Each supercell has one k-point, away from Γ, and a cutoff of 420 eV. The dipoles' long-range part has VASP's Born charges in PBEsol, and the electronic permittivity in r²SCAN from our DFT code. It's multiplied by 1.07 in HSE06 and 0.89 in PBEsol, as fitted to their distant force constants.", "Its third- and fourth-order constants were fitted to the forces in small, randomly shaken supercells, in r²SCAN and in PBEsol. HSE06 has no fit of its own. It takes r²SCAN's, with the third order multiplied by 0.97, the ratio of the two methods' cubic forces in one shaken supercell.", "The conductivity is the lattice's alone, with three-phonon, four-phonon and natural isotope scattering, and is a mean over directions unless one is named. Relaxation times were summed over a mesh of 4,761 wavevectors, except in the three lowest branches, which our own script summed over 6,000 distinct ones that crowd towards Γ. There the three- and four-phonon rates are interpolated, with the three-phonon ones near Γ calculated on meshes two and four times as fine. For longer waves than were calculated, both are taken to fall as the square of the frequency. What the full solution of the Boltzmann equation adds to the relaxation times' result was taken from a mesh of 729 wavevectors, and the tunnelling between branches was added."], "known_error": "This method missed our pass mark against measurements at 300 K. For 11 impurities that give few free carriers, r²SCAN's added thermal resistivity is typically off by a factor of 1.6, either way, where the mark was 1.5. The worst three are off by 2.5 to 3, and the conductivity itself typically by 22%. Of 21 pairs of their samples that differ clearly, 15 are in the right order. A twelfth impurity gave no result. No oxide is in that check. It's much worse for dopants that give free carriers. For five in Si, 3C-SiC and GaN, the measured added resistivity is typically four times r²SCAN's, and can be far more, probably because the carriers' own scattering is left out. So these values aren't those of a crystal with that many free carriers. The change in the force constants is cut off beyond the nearest atoms, in every method alike. Against r²SCAN's own forces for a frozen sound wave, on ten dopants, that put the bonds' part of the scattering off by about 10% in the middle of the acoustic band, and by a typical factor of 1.5 (2.7 at worst) at the lowest frequencies tested, either way. Against published calculations of 12 defects, r²SCAN's added resistivity is within 40% for nine. For three shallow dopants it's about two to four times smaller than theirs, which we haven't explained."}, "results": {"r²SCAN": {"mean_conductivity_at_300_K_without_free_carriers_W_per_m_K": {"pure": 24.6, "1e17 per cm³": 24.6, "1e18 per cm³": 24.4, "1e19 per cm³": 23.0, "1e20 per cm³": 16.9, "1e21 per cm³": 8.93}, "defects_per_cm3_that_lower_it_by": {"a tenth": 1.6e+19, "half": 3.4e+20}, "with_1e20_defects_per_cm3": {"fall_at_300_K_percent": 32, "added_thermal_resistivity_at_300_K_m_K_per_kW": 19, "conductivity_at_300_K_with_part_of_the_scattering_W_per_m_K": {"the change of mass alone": 23.7, "the change of the bonds alone": 16.8}, "other_conductivities_W_per_m_K": {"across c, at 300 K": {"pure": 27.8, "with_defects": 18.8}, "along c, at 300 K": {"pure": 18.2, "with_defects": 13.0}, "at 200 K": {"pure": 43.5, "with_defects": 25.8}, "at 400 K": {"pure": 17.2, "with_defects": 12.8}, "at 600 K": {"pure": 10.6, "with_defects": 8.62}, "with boundaries that limit free paths to 20 nm, at 300 K": {"pure": 5.76, "with_defects": 4.26}, "with boundaries that limit free paths to 100 nm, at 300 K": {"pure": 10.4, "with_defects": 6.64}, "with boundaries that limit free paths to 1000 nm, at 300 K": {"pure": 17.0, "with_defects": 10.4}}, "below_which_half_of_the_heat_is_carried_by_relaxation_times_at_300_K": {"free_path_nm": {"pure": 180}}, "mean_scattering_rates_of_phonons_at_300_K_per_ns": {"0.5 THz": {"by_the_defects": 0.1, "by_their_mass_alone": 0.0015, "by_their_bonds_alone": 0.1}, "1 THz": {"by_the_defects": 2.3, "by_their_mass_alone": 0.025, "by_their_bonds_alone": 2.3, "in_the_pure_crystal": 8.0}, "1.5 THz": {"by_the_defects": 19, "by_their_mass_alone": 0.14, "by_their_bonds_alone": 19, "in_the_pure_crystal": 21}, "2 THz": {"by_the_defects": 99, "by_their_mass_alone": 0.49, "by_their_bonds_alone": 100, "in_the_pure_crystal": 37}, "3 THz": {"by_the_defects": 110, "by_their_mass_alone": 5.2, "by_their_bonds_alone": 120, "in_the_pure_crystal": 130}, "4 THz": {"by_the_defects": 130, "by_their_mass_alone": 16, "by_their_bonds_alone": 130, "in_the_pure_crystal": 170}}}, "lowest_resonance": {"frequency_THz": 2.4}, "the_guest's_neighbours": [{"to": "3 O", "distance_Å": 1.55, "stretching_constant_eV_per_Å2": 27.5}, {"to": "1 O", "distance_Å": 1.58, "stretching_constant_eV_per_Å2": 21.9}, {"to": "1 O", "distance_Å": 2.81, "stretching_constant_eV_per_Å2": -1.4}], "Zn's_neighbours_in_the_pure_crystal": [{"to": "1 O", "distance_Å": 1.97, "stretching_constant_eV_per_Å2": 5.5}, {"to": "3 O", "distance_Å": 2.0, "stretching_constant_eV_per_Å2": 4.9}, {"to": "1 O", "distance_Å": 2.52, "stretching_constant_eV_per_Å2": -0.7}], "principal_stiffnesses_against_moving_that_atom_alone_eV_per_Å2": {"P": [48.2, 58.6, 58.6], "Zn in the pure crystal": [10.4, 10.4, 11.0]}}, "HSE06": {"mean_conductivity_at_300_K_without_free_carriers_W_per_m_K": {"pure": 25.5, "1e17 per cm³": 25.5, "1e18 per cm³": 25.3, "1e19 per cm³": 23.7, "1e20 per cm³": 17.4, "1e21 per cm³": 9.08}, "defects_per_cm3_that_lower_it_by": {"a tenth": 1.6e+19, "half": 3.3e+20}, "with_1e20_defects_per_cm3": {"fall_at_300_K_percent": 32, "added_thermal_resistivity_at_300_K_m_K_per_kW": 18, "conductivity_at_300_K_with_part_of_the_scattering_W_per_m_K": {"the change of mass alone": 24.5, "the change of the bonds alone": 17.3}, "other_conductivities_W_per_m_K": {"across c, at 300 K": {"pure": 28.7, "with_defects": 19.3}, "along c, at 300 K": {"pure": 19.1, "with_defects": 13.4}, "at 200 K": {"pure": 44.8, "with_defects": 26.2}, "at 400 K": {"pure": 17.8, "with_defects": 13.1}, "at 600 K": {"pure": 11.0, "with_defects": 8.9}, "with boundaries that limit free paths to 20 nm, at 300 K": {"pure": 5.88, "with_defects": 4.34}, "with boundaries that limit free paths to 100 nm, at 300 K": {"pure": 10.7, "with_defects": 6.77}, "with boundaries that limit free paths to 1000 nm, at 300 K": {"pure": 17.4, "with_defects": 10.6}}, "below_which_half_of_the_heat_is_carried_by_relaxation_times_at_300_K": {"free_path_nm": {"pure": 180}}, "mean_scattering_rates_of_phonons_at_300_K_per_ns": {"0.5 THz": {"by_the_defects": 0.12, "by_their_mass_alone": 0.0014, "by_their_bonds_alone": 0.12}, "1 THz": {"by_the_defects": 2.4, "by_their_mass_alone": 0.023, "by_their_bonds_alone": 2.4, "in_the_pure_crystal": 8.2}, "1.5 THz": {"by_the_defects": 17, "by_their_mass_alone": 0.13, "by_their_bonds_alone": 18, "in_the_pure_crystal": 20}, "2 THz": {"by_the_defects": 81, "by_their_mass_alone": 0.42, "by_their_bonds_alone": 86, "in_the_pure_crystal": 35}, "3 THz": {"by_the_defects": 110, "by_their_mass_alone": 4.2, "by_their_bonds_alone": 110, "in_the_pure_crystal": 120}, "4 THz": {"by_the_defects": 130, "by_their_mass_alone": 15, "by_their_bonds_alone": 130, "in_the_pure_crystal": 170}}}, "lowest_resonance": {"frequency_THz": 2.6}, "the_guest's_neighbours": [{"to": "3 O", "distance_Å": 1.55, "stretching_constant_eV_per_Å2": 28.4}, {"to": "1 O", "distance_Å": 1.58, "stretching_constant_eV_per_Å2": 21.6}, {"to": "1 O"}], "Zn's_neighbours_in_the_pure_crystal": [{"to": "1 O", "distance_Å": 1.98, "stretching_constant_eV_per_Å2": 5.2}, {"to": "3 O", "distance_Å": 2.0, "stretching_constant_eV_per_Å2": 4.9}, {"to": "1 O", "distance_Å": 2.54, "stretching_constant_eV_per_Å2": -0.8}], "principal_stiffnesses_against_moving_that_atom_alone_eV_per_Å2": {"P": [50.4, 61.5, 61.9], "Zn in the pure crystal": [10.7, 10.7, 10.9]}}, "PBEsol": {"mean_conductivity_at_300_K_without_free_carriers_W_per_m_K": {"pure": 23.3, "1e17 per cm³": 23.3, "1e18 per cm³": 23.2, "1e19 per cm³": 22.0, "1e20 per cm³": 16.6, "1e21 per cm³": 8.92}, "defects_per_cm3_that_lower_it_by": {"a tenth": 1.9e+19, "half": 4.1e+20}, "with_1e20_defects_per_cm3": {"fall_at_300_K_percent": 29, "added_thermal_resistivity_at_300_K_m_K_per_kW": 17, "conductivity_at_300_K_with_part_of_the_scattering_W_per_m_K": {"the change of mass alone": 22.5, "the change of the bonds alone": 16.5}, "other_conductivities_W_per_m_K": {"across c, at 300 K": {"pure": 26.2, "with_defects": 18.2}, "along c, at 300 K": {"pure": 17.5, "with_defects": 13.2}, "at 200 K": {"pure": 41.0, "with_defects": 25.5}, "at 400 K": {"pure": 16.3, "with_defects": 12.5}, "at 600 K": {"pure": 10.2, "with_defects": 8.47}, "with boundaries that limit free paths to 20 nm, at 300 K": {"pure": 5.48, "with_defects": 4.11}, "with boundaries that limit free paths to 100 nm, at 300 K": {"pure": 9.81, "with_defects": 6.48}, "with boundaries that limit free paths to 1000 nm, at 300 K": {"pure": 16.0, "with_defects": 10.3}}, "below_which_half_of_the_heat_is_carried_by_relaxation_times_at_300_K": {"frequency_THz": {"pure": 1.6}, "free_path_nm": {"pure": 190}}, "mean_scattering_rates_of_phonons_at_300_K_per_ns": {"0.5 THz": {"by_the_defects": 0.084, "by_their_mass_alone": 0.0016, "by_their_bonds_alone": 0.083, "in_the_pure_crystal": 1.9}, "1 THz": {"by_their_mass_alone": 0.027, "in_the_pure_crystal": 8.4}, "1.5 THz": {"by_the_defects": 13, "by_their_mass_alone": 0.15, "by_their_bonds_alone": 13, "in_the_pure_crystal": 22}, "2 THz": {"by_the_defects": 81, "by_their_mass_alone": 0.56, "by_their_bonds_alone": 85, "in_the_pure_crystal": 40}, "3 THz": {"by_the_defects": 110, "by_their_mass_alone": 6.5, "by_their_bonds_alone": 110, "in_the_pure_crystal": 120}, "4 THz": {"by_the_defects": 120, "by_their_mass_alone": 17, "by_their_bonds_alone": 110, "in_the_pure_crystal": 190}}}, "lowest_resonance": {"frequency_THz": 2.4}, "the_guest's_neighbours": [{"to": "3 O", "distance_Å": 1.57, "stretching_constant_eV_per_Å2": 25.3}, {"to": "1 O", "distance_Å": 1.6, "stretching_constant_eV_per_Å2": 19.4}, {"to": "1 O"}], "Zn's_neighbours_in_the_pure_crystal": [{"to": "1 O", "distance_Å": 1.97, "stretching_constant_eV_per_Å2": 5.4}, {"to": "3 O", "distance_Å": 2.0, "stretching_constant_eV_per_Å2": 4.7}, {"to": "1 O", "distance_Å": 2.52, "stretching_constant_eV_per_Å2": -0.7}], "principal_stiffnesses_against_moving_that_atom_alone_eV_per_Å2": {"P": [44.6, 54.9, 55.1], "Zn in the pure crystal": [10.0, 10.0, 10.5]}}}, "structure": {"host": {"cell_in_Å": {"r²SCAN": {"a": 3.317, "c": 25.809}, "HSE06": {"a": 3.313, "c": 25.837}, "PBEsol": {"a": 3.317, "c": 25.791}}, "sites_in_r²SCAN": [["Zn", "3a", 0.0, 0.0, -0.0004], ["In", "3a", 0.0, 0.0, 0.2153], ["Ga", "3a", 0.0, 0.0, 0.4313], ["O", "3a", 0.0, 0.0, 0.0973], ["O", "3a", 0.0, 0.0, 0.3548], ["O", "3a", 0.0, 0.0, 0.507], ["O", "3a", 0.0, 0.0, 0.9232]], "starting_structure": "a calculated one from the Materials Project"}, "the_guest's_place_in_r²SCAN_as_fractions_of_the_cell": [0.0, 0.0, 0.989], "nearby_atoms_in_r²SCAN_in_Å_from_the_guest_with_x_along_a_and_y_in_the_plane_of_a_and_b": [["P", 0.0, 0.0, 0.0], ["O", -1.28, -0.74, 0.45], ["O", 0.0, 1.48, 0.46], ["O", 1.28, -0.74, 0.45], ["O", 0.0, 0.0, -1.58], ["O", 0.0, 0.0, 2.81], ["Zn", 1.63, -2.91, 0.21], ["Zn", 1.71, 2.87, 0.21], ["Zn", -1.71, 2.87, 0.21], ["Zn", 3.34, 0.04, 0.21], ["Zn", -3.34, 0.04, 0.21], ["Zn", -1.63, -2.91, 0.21], ["In", -1.72, -0.99, -2.86], ["In", 0.0, 1.98, -2.87], ["In", 1.72, -0.99, -2.87]]}, "notes": {"on all the methods": ["These values are for this defect alone, spread at random, with no clusters or precipitates. The higher concentrations may be far more than the crystal can dissolve.", "A charged defect comes with free carriers or with other defects that balance its charge, and their own scattering is left out, as is any heat that carriers conduct. For a shallow dopant, the free carriers can scatter more than the dopant does.", "The charge's pull on the ions is included only within the supercell. In 16 tests in r²SCAN, carrying it on to 11 Å by Coulomb's law typically raised the added resistivity by about 10% (from −4 to +21%), so it's probably a little low here, unless other charges screen that pull. The rates at the lowest frequencies typically rose by half, and at most nearly threefold, while some others fell. In 56 more tests it moved the lowest resonance by over 10% in about a tenth, and at most by a factor of two.", "In r²SCAN the defect has less symmetry in the small supercell than in the large one. So where HSE06 and PBEsol split neighbours or stiffnesses that are alike in r²SCAN, that's probably their small supercell's doing.", "Spin–orbit coupling is left out.", "In r²SCAN, the added resistivity at 1e20 per cm³ changes by 0.21% without the finest mesh of wavevectors, by relaxation times.", "The real material's atoms are disordered, which scatters phonons strongly. This ordered model conducts much better, so a defect lowers its conductivity by a larger share.", "The pure crystal's own force constants and scattering rates were calculated once beforehand, in 1,491 core-hours, which the runs below leave out.", "VASP prints its BRMIX warning once in a charged cell's first, rough run, since that starts from neutral atoms' density. That one is harmless."]}, "run_times": ["r²SCAN relaxation in VASP, 2 runs (63 atoms): 451 to 1,583 s each on 16 vCPUs (AMD EPYC, Intel Xeon).", "r²SCAN force constants in VASP, 2 runs (63 atoms): 2,701 to 3,354 s each on 16 vCPUs (AMD EPYC, Intel Xeon).", "the change in the force constants, and the supercell's stability, 4 runs: 2 s each on 4 vCPUs (AMD EPYC).", "r²SCAN relaxation in VASP, 2 runs (175 atoms): 1,476 to 1,745 s each on 32 vCPUs (AMD EPYC, Intel Xeon).", "r²SCAN force constants in VASP, 6 runs (175 atoms): 2,536 to 4,090 s each on 32 vCPUs (AMD EPYC, Intel Xeon).", "the T-matrix, and the Boltzmann equation in phono3py, 3 runs: 276 to 313 s each on 16 vCPUs (AMD EPYC, Intel Xeon).", "the scattering's phase shifts, for any resonances, 3 runs: 66 to 89 s each on 16 vCPUs (AMD EPYC).", "HSE06 relaxation in VASP (63 atoms): 1,787 s on 16 vCPUs (Intel Xeon).", "HSE06 force constants in VASP, 10 runs (63 atoms): 1,708 to 2,484 s each on 16 vCPUs (AMD EPYC, Intel Xeon).", "PBEsol relaxation in VASP (63 atoms): 209 s on 16 vCPUs (Intel Xeon).", "PBEsol force constants in VASP (63 atoms): 2,172 s on 16 vCPUs (Intel Xeon)."]}